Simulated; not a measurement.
{"what": "Modifying a surface, as before an etch: O replaced by 2 F, on a rearranged form of bare β-Ga₂O₃(010)", "coverage": "14 exchanges in the cell, which is 10.2 per nm², or 7 for each (1×1) cell of the unreconstructed face", "series": "The coverage changes, through 1, 4, 7, 10 and 14 in the cell.", "method": "Plane-wave PAW DFT in our DFT code, with a smooth cutoff centred on 570 eV, a Γ-centred 2×2 mesh, a dipole correction, and Gaussian smearing of 0.02 eV, extrapolated to zero. Slabs and gases were relaxed in r²SCAN+rVV10. RPBE, rev-vdW-DF2 and HSE06 are single points on the r²SCAN+rVV10 structures and lattice, and of those only rev-vdW-DF2 has dispersion. The cell keeps the untreated lattice, so a modified layer can be strained. Energies have no zero-point, thermal or spin–orbit terms, and none is a barrier. Each slab's energy had a search for lower electronic states, spin-polarised ones included (a lighter one in HSE06). Each gas is the lowest of a few shapes, in each functional's own lowest spin, which needn't be the measured ground state.", "starting_surface": "Ga₄₈O₇₂, over 137.4 Å². The slab was cut from the bulk crystal, with 6 planes, of which the lowest 2 are held. Its back is bare and relaxed. All that, and any count in its name, describes the surface as it was first made. A further search with nothing added, on learned potentials and then in DFT, found a rearranged form, which is the start here. Its energy against the first, in eV a cell, is -1.19 in r²SCAN+rVV10, -2.11 in RPBE and -1.30 in rev-vdW-DF2. Back bonds broken: 10 Ga–O. New ones: 14 Ga–O. Atoms other than H, N, O, S and halogens that lie over 1.2 Å from the first places that they best match: 4 Ga (up to 4.7 Å). Its top, from which heights count, lies 1.4 Å above the first form's. A real surface needn't have this form.", "search": "Basin hopping with short anneals, on the learned potentials PET-MAD-XS and PET-MAD-S (1.6), which have no spin, tried 19,722 structures, with the added atoms on the surface, in its bonds and beneath it. From the lowest, 400 more were tried on another learned potential. The lowest from a search that began on the surface as it was first made was a start and a candidate too. The lowest structures from other starting surfaces and at a neighbouring coverage (after a further search) were also tried here, first on a learned potential. The surface's own atoms could move, but none was added or lost beyond the exchange, which fixes only the net composition. A structure didn't count if a molecule had come off, if two like added atoms had bonded, if one lay among the held atoms, or if it stood over 6 Å above the starting top. DFT calculated 21 of them and relaxed 16, with PET-MAD-S choosing the optimiser's steps. The lowest in this cell needn't be the real surface's form, nor one that it can reach.", "known_errors": "This surface's values haven't been checked against measurements. On elemental metals, r²SCAN+rVV10 overbound 14 measured adatoms by a mean 12% of their bonds (0.41 eV), and RPBE erred by 5%. Against nine measured enthalpies of reactions among main-group gases, the bare electronic energies were off by a mean 2% (0.16 eV) in r²SCAN+rVV10, 8% in RPBE, 5% in rev-vdW-DF2 and 2% in HSE06. Against four of tungsten's fluorides, which also lack spin–orbit coupling, r²SCAN+rVV10 overbound by a mean 7% (0.9 eV). Removal energies haven't been checked against measurements, and aren't etch rates. They can jump by several eV between coverages, with how well the hole heals. Of about 1,600 whose remaining atoms another calculation also reached, a fifth were over 10% lower with the rest in its lowest known form. RPBE's removal energies can be far below the others'. In one test each on Si, TiN and HfO₂, relaxing the slabs in RPBE at its own volume raised them by 1, 5 and 19% (up to 0.65 eV), which closed under a fifth of that difference. A second search, twice as hard and from another seed, ended over 0.05 eV a cell above or below the first in 3 of 78 plain overlayers, and in 33 of 76 rebuilt layers. Those 33 differed by a median 3% of the mean reaction energy (0.04 eV), and four by over 10%. On the same structures and one k-point, VASP differed from our DFT code by a mean 0.7% in both 173 reaction energies (0.01 eV) and 100 removal energies (0.03 eV). Lower structures can still have been missed. A rebuilt layer's shift of levels depends on the structure that its search ended in, which all the methods share. In 76 such layers a second search moved it by a mean 22% (0.24 eV) in r²SCAN+rVV10, and by up to 2 eV, with a change of sign. It moved 78 plain overlayers' shifts by a mean 4%, and seven of those by 0.05 to 0.5 eV.", "lowest_structure_in_r²SCAN+rVV10": "Back bonds broken in the cell, besides those of the atoms that were exchanged: 7. Added atoms that lie beneath a neighbour: 2. Atoms other than H, N, O, S and halogens that lie over 1.2 Å from the starting places that they best match: 10 Ga (up to 4.7 Å). With so many moved, another matching of the atoms could give far fewer broken and new bonds. New bonds among the surface's own atoms: 12 Ga–O. These changes count from the rearranged start. Of the back bonds of the surface as it was first made it breaks fewer (4), so some may only undo that rearrangement.", "reaction_energies_eV (negative is downhill)": [{"reaction": "O(surface) + 2 HF(g) → 2 F(surface) + H₂O(g)", "mean_from_the_starting_surface": {"r²SCAN+rVV10": -1.71, "RPBE": -1.09, "rev-vdW-DF2": -1.36, "HSE06": -1.43}, "methods_on_its_sign": "they agree", "mean_from_10_to_14_in_the_cell": {"r²SCAN+rVV10": -0.76, "RPBE": -0.54, "rev-vdW-DF2": -0.58, "HSE06": -0.57}}, {"reaction": "O(surface) + F₂(g) → 2 F(surface) + 1/2 O₂(g)", "mean_from_the_starting_surface": {"r²SCAN+rVV10": -4.85, "RPBE": -4.13, "rev-vdW-DF2": -4.35, "HSE06": -4.63}, "methods_on_its_sign": "they agree"}], "taking_off_an_atom": {"about": "The energy to take one atom of the surface into the gas, alone or with ligands from within 5 Å. PET-MAD-S ranked up to 12 unlike atoms that have enough within that reach, mostly with only their own and the nearest others, and DFT relaxed what the easiest of those left behind. That had no further search, so each value is an upper bound on its reaction's energy in this cell. A lone atom was taken from a modified site. Bonds and moves are net changes, since a like atom can drop into the hole. Only these products were tried.", "from_this_surface": [{"leaves_as": "GaF₃(g)", "its_unpaired_electrons_in_r²SCAN+rVV10": 0, "energy_eV": {"r²SCAN+rVV10": 2.9, "RPBE": 1.13, "rev-vdW-DF2": 2.2, "HSE06": 1.98}, "methods_on_the_sign": "they agree", "bonds_cut": {"Ga–F": 4}, "its_ligands": "It had 3 of its 3 ligands already.", "atoms_tried": 12, "largest_move_of_the_rest_Å": 1.09}]}, "the_modified_layer": {"about": "All in r²SCAN+rVV10, as means over each group. For the surface's own atoms, two numbers are the values before and after the modification. Bonds are judged by distance. A back bond joins two of the starting surface's atoms, other than H and terminal groups, and counts as broken once it's 25% longer or another atom has gone into it. ICOHP (more negative for a stronger covalent bond, and not a bond energy) and the bond order ICOBI come from our DFT code's own, still provisional projection, and compare only between bonds of the same elements. Bader's charges are left out where their basins are in doubt. Löwdin's depend on the projection, and show only trends.", "added_atoms": [{"atoms": "23 F, bonded to 2 Ga", "height_over_those_Å": 0.62, "Bader_charge_e": -0.74, "Löwdin_charge_e": -0.43, "F–Ga": {"length_Å": 1.915, "range_Å": [1.85, 2.03], "ICOHP_eV": -4.54, "ICOBI": 0.39}}, {"atoms": "2 F, bonded to 1 Ga", "height_over_those_Å": 1.6, "Bader_charge_e": -0.72, "Löwdin_charge_e": -0.5, "F–Ga": {"length_Å": 1.734, "ICOHP_eV": -7.41, "ICOBI": 0.71}}, {"atoms": "2 F, bonded to 2 Ga, with at least one of those over 0.6 Å above it", "height_over_those_Å": -0.44, "Bader_charge_e": -0.73, "Löwdin_charge_e": -0.43, "F–Ga": {"length_Å": 1.915, "ICOHP_eV": -4.47, "ICOBI": 0.4}}, {"atoms": "1 F, bonded to 3 Ga", "height_over_those_Å": 0.36, "Bader_charge_e": -0.78, "Löwdin_charge_e": -0.42, "F–Ga": {"length_Å": 2.077, "range_Å": [1.9, 2.24], "ICOHP_eV": -3.19, "ICOBI": 0.26}}], "lowest_and_highest_added_atom_over_the_starting_top_Å": [-3.32, 2.4], "mean_distance_to_the_nearest_like_added_atom_Å": {"F": 2.63}, "the_surface's_atoms": [{"atoms": "5 Ga, bonded to 1 F of the added atoms", "rise_Å": -0.1, "Bader_charge_e": [1.99, 2.05], "change_of_Löwdin_charge_e": 0.02, "back_bonds_an_atom": {"before": 5.2, "kept": 4.0, "lost_in_the_exchange": 1.2, "new": {"O": 1.0}}, "kept_back_bonds": {"to": "O", "length_Å": [1.993, 1.949], "ICOHP_eV": [-4.53, -4.69], "ICOBI": [0.456, 0.447]}}, {"atoms": "5 Ga, bonded to 2 F of the added atoms", "rise_Å": 0.02, "Bader_charge_e": [1.97, 2.08], "change_of_Löwdin_charge_e": 0.07, "back_bonds_an_atom": {"before": 5.0, "kept": 3.6, "broken": 0.2, "lost_in_the_exchange": 1.2, "new": {"O": 0.4}}, "kept_back_bonds": {"to": "O", "length_Å": [1.93, 1.985], "ICOHP_eV": [-4.94, -4.5], "ICOBI": [0.493, 0.44]}}, {"atoms": "2 Ga, bonded to 3 F of the added atoms", "rise_Å": -0.07, "Bader_charge_e": [1.96, 2.11], "change_of_Löwdin_charge_e": 0.11, "back_bonds_an_atom": {"before": 4.5, "kept": 2.5, "lost_in_the_exchange": 2.0, "new": {"O": 0.5}}, "kept_back_bonds": {"to": "O", "length_Å": [1.892, 1.953], "ICOHP_eV": [-5.4, -4.63], "ICOBI": [0.547, 0.446]}}, {"atoms": "6 Ga, bonded to 4 F of the added atoms", "rise_Å": 0.52, "Bader_charge_e": [1.94, 2.14], "change_of_Löwdin_charge_e": 0.17, "back_bonds_an_atom": {"before": 4.7, "kept": 1.0, "broken": 0.7, "lost_in_the_exchange": 3.0, "new": {"O": 0.7}}, "kept_back_bonds": {"to": "O", "length_Å": [1.927, 1.918], "ICOHP_eV": [-4.6, -4.9], "ICOBI": [0.484, 0.482]}}, {"atoms": "2 Ga, bonded to 5 F of the added atoms", "rise_Å": 0.79, "Bader_charge_e": [1.88, 2.15], "change_of_Löwdin_charge_e": 0.21, "back_bonds_an_atom": {"before": 4.0, "kept": 0.5, "broken": 1.0, "lost_in_the_exchange": 2.5}, "kept_back_bonds": {"to": "O", "length_Å": [1.915, 1.915], "ICOHP_eV": [-4.46, -5.17], "ICOBI": [0.471, 0.531]}}], "broken_back_bonds_in_the_cell": 7}, "levels_eV": {"about": "The edges are the highest filled and lowest empty levels on the mesh, from the vacuum over the top face. The whole slab's are often states of its untreated back, so the upper half's take only levels with a third or more of their weight above about the starting slab's middle, and can jump by 1 eV or more as a level crosses that share. They are a thin slab's, which may be surface states, and aren't the bulk's ionisation energy or electron affinity.", "edges": {"r²SCAN+rVV10": {"before": {"whole_slab": [-7.34, -5.38], "upper_half": [-7.34, -4.66]}, "after": {"whole_slab": [-8.38, -6.13], "upper_half": [-9.21, -4.79]}}, "HSE06": {"before": {"whole_slab": [-8.12, -5.04], "upper_half": [-8.12, -4.31]}, "after": {"whole_slab": [-9.29, -5.84], "upper_half": [-10.13, -4.49]}}}, "rise_of_the_vacuum_level_over_the_held_atoms'_potential": {"r²SCAN+rVV10": 0.82, "RPBE": 0.82, "rev-vdW-DF2": 0.81, "HSE06": 0.89}}, "other_structures": {"others_that_r²SCAN+rVV10_relaxed_to_within_0.01_to_0.2_eV_a_cell": 4}, "structure": {"about": "Relaxed in r²SCAN+rVV10, in Cartesian Å, and without its 40 deepest atoms.", "cell": [[11.595, 0.0, 0.0], [-2.913, 11.854, 0.0], [0.0, 0.0, 27.0]], "added": ["F 2.89 7.49 13.55", "F 8.67 7.32 12.94", "F 1.48 5.56 11.94", "F 4.30 5.55 11.91", "F -1.34 5.47 11.78", "F 7.11 5.47 11.76", "F 4.33 7.77 11.08", "F 1.49 7.76 11.04", "F -1.26 7.76 10.90", "F 7.06 7.76 10.86", "F 10.15 0.10 10.81", "F 4.33 0.07 10.80", "F 4.33 11.77 10.80", "F -1.45 11.77 10.79", "F 8.60 9.97 9.49", "F 0.08 1.92 9.49", "F 2.82 9.93 9.48", "F 5.89 1.89 9.48", "F 5.92 9.98 9.43", "F 8.53 1.89 9.43", "F 2.75 1.89 9.43", "F 0.15 9.95 9.41", "F 2.94 6.00 9.37", "F 7.36 3.94 7.99", "F 10.01 4.02 7.92", "F -1.47 7.78 7.86", "F 4.34 7.81 7.85", "F 4.35 4.01 7.83"], "others": ["Ga 2.90 6.85 11.95", "Ga 8.70 6.65 11.34", "Ga 0.06 6.47 11.06", "Ga 5.73 6.47 11.04", "Ga 0.01 0.02 9.60", "Ga 2.86 11.83 9.60", "Ga 5.79 11.85 9.60", "Ga -0.01 11.85 9.55", "O 8.69 6.03 9.52", "O 0.05 5.76 9.39", "O 5.74 5.82 9.34", "Ga 10.13 5.91 8.34", "Ga 7.28 6.16 8.32", "O 7.22 11.82 8.25", "O 1.44 11.80 8.24", "O 7.25 0.04 8.24", "O 1.45 0.06 8.24", "Ga 1.42 5.89 8.13", "Ga 1.36 2.25 8.13", "Ga 1.54 9.57 8.13", "Ga 7.32 9.69 8.12", "Ga 4.38 5.90 8.11", "Ga 7.16 2.06 8.10", "O 1.67 4.02 7.88", "O 1.26 7.79 7.87", "O 7.05 7.92 7.86", "O 8.62 5.86 6.80", "O -0.05 5.90 6.74", "O 5.83 5.95 6.73", "O 2.92 5.90 6.73", "Ga 10.16 1.03 6.70", "Ga 4.35 1.01 6.70", "Ga -1.46 10.83 6.70", "Ga 4.31 10.82 6.68", "O 0.12 1.96 6.68", "O 5.93 1.95 6.67", "O 2.74 9.90 6.67", "O 8.55 9.95 6.67", "O 8.57 2.06 6.66", "O 0.10 9.82 6.63", "O 2.78 2.00 6.62", "O 5.89 9.86 6.61", "Ga -0.09 7.85 6.51", "Ga 5.73 7.90 6.49", "Ga 2.96 3.95 6.48", "Ga 8.79 3.99 6.46", "Ga 8.66 6.94 5.25", "Ga 5.79 4.91 5.22", "Ga 2.87 6.97 5.22", "Ga 0.02 4.90 5.21", "Ga 1.53 9.98 5.20", "Ga 1.33 1.86 5.20", "Ga 7.35 10.00 5.20", "Ga 7.12 1.87 5.18", "O 10.10 0.06 5.14", "O 4.36 11.83 5.13", "O 4.32 0.04 5.13", "O -1.43 11.81 5.13", "O 7.35 3.87 5.12", "O -1.32 7.77 5.06", "O 7.12 7.99 5.05", "O 1.31 7.97 5.05", "O 4.50 7.80 5.05", "O 1.56 3.87 5.04", "O 4.19 4.06 5.04", "O 9.99 4.06 5.03"]}, "beyond_DFT": {"method": "The RPA is exact exchange and the random-phase approximation's correlation on PBEsol's orbitals, in our DFT code, as single points without spin on the r²SCAN+rVV10 structures, and rSE adds renormalised single excitations. The slabs have one shifted k-point, or 2×2 where that needed a large correction, and 10 Å or more of vacuum, and the response a cutoff of 200 eV, with our DFT code's own corrections for the mesh and that cutoff. A 2×2 mesh moved three such energies by at most 2%, and six with large corrections by 1 to 22% (about 0.02 eV at most). 400 eV moved three on Si(100) by about 1%. These values haven't been checked against measurements.", "k_mesh": "1×1", "reaction": "O(surface) + 2 HF(g) → 2 F(surface) + H₂O(g)", "mean_from_the_starting_surface_eV": {"RPA": -1.45, "RPA+rSE": -1.63}}, "run_times": ["r²SCAN+rVV10 relaxation of the starting surface in our DFT code, with other functionals' single points, 2 runs (120 atoms): 892 to 924 s each on 16 vCPUs (AMD EPYC, Intel Xeon 6975P-C).", "r²SCAN+rVV10 relaxations of a gas in our DFT code, with other functionals' single points, 5 runs (2 to 4 atoms): 88 to 1,851 s each on 8 vCPUs (AMD EPYC, Intel Xeon).", "relaxations with the treatment undone, on the learned potential PET-MAD-S (1.6): 115 s on 16 vCPUs (AMD EPYC 9755).", "HSE06 single points in our DFT code, from r²SCAN+rVV10's states, 2 runs (120 to 134 atoms): 2,570 to 4,428 s each on 32 vCPUs (AMD EPYC 9755, Intel Xeon).", "basin hopping on the learned potentials PET-MAD-XS and PET-MAD-S (1.6), 4 runs (134 atoms): 3,383 to 5,470 s each on 16 vCPUs (AMD EPYC, Intel Xeon).", "random changes to structures, with no calculation, 2 runs: 8 to 9 s each on 4 vCPUs (AMD EPYC).", "relaxations with a learned potential, and not DFT, 4 runs (134 atoms): 3 to 29 s each on one shared H100.", "r²SCAN+rVV10 relaxations of a coverage's candidates in our DFT code, with other functionals' single points (134 atoms): 4,727 s on 16 vCPUs (AMD EPYC).", "r²SCAN+rVV10 relaxations of the surfaces that products leave behind, in our DFT code, with other functionals' single points (130 atoms): 857 s on 16 vCPUs (Intel Xeon).", "the RPA on PBEsol's orbitals, in our DFT code, 3 runs (3 to 134 atoms): 14 to 70 s each on one H100.", "the RPA on PBEsol's orbitals, in our DFT code (2 atoms): 10 s on one H200."]}